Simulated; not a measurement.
{"formula": "YP5", "space_group": "P2_1/m", "property": "electronic permittivity and Born charges", "method": {"name": "HSE06 perturbation theory, with the ions held, on the structure from r²SCAN", "program": "dft", "known_error": "In our tests of HSE06 on 19 crystals without moments, the electronic permittivity was typically 2% from the measured one, and at worst 35% too low."}, "notes": ["The structure's stability wasn't tested in HSE06."], "caution": "Some of these results are doubtful; see the notes after them.", "values": {"electronic_permittivity": null, "refractive_index": null, "principal_refractive_indices": null, "birefringence": null, "reflectance_below_the_gap": null, "electronic_polarisability_Å3_per_formula_unit": null, "electronic_permittivity_tensor": null, "born_charges_e": null}, "structure": {"cell": {"a": 4.97, "b": 9.419, "c": 5.367, "beta": 102.24}, "sites": [["Y", "2e", 0.0031, 0.25, 0.3476], ["P", "2e", 0.2811, 0.25, 0.8938], ["P", "4f", 0.288, 0.5287, 0.4035], ["P", "4f", 0.3846, 0.5919, 0.0456]], "relaxed_in": "r²SCAN", "starting_structure": "a calculated one from the Materials Project"}, "ground_state": {"method": "r²SCAN", "program": "dft", "energy_above_hull_meV_per_atom": 0, "magnetic_order": "none"}, "notes_on_the_results": {"notes": ["The numbers that follow are only as calculated, and are too unsure to count as results. The response to a field didn't converge with the k-points of our usual mesh, and no finer one was run.", "Electronic permittivity ε∞, with the ions held: 9.94 along b, and from 9.57 to 10.55 in the plane of a and c, with a mean of 10.02. Well below the gap and above the vibrations, the mean gives a refractive index of 3.165, and the birefringence is 0.155.", "Born charges in e, as means over directions: Y +2.74 (principal values +2.24, +2.69 and +3.27), P1 −1.05 (principal values −1.39, −0.94 and −0.82), P2 −1.09 (principal values −1.48, −1.32 and −0.48), P3 +0.25 (principal values −0.76, +0.61 and +0.90).", "Where the gap without exact exchange is narrow or closed, as it is here, HSE06's electronic permittivity can be far off.", "The remaining notes are on the crystal's structure and ground state.", "In r²SCAN, a gap as narrow as this crystal's is often half the real one, or less."]}, "run_times": {"this_property": ["HSE06 single point (12 atoms, 40 k-points): 32 s on 16 vCPUs (AMD EPYC).", "HSE06 DFPT permittivity and Born charges with their ground state (12 atoms, 40 k-points): 7.5 min on 16 vCPUs (AMD EPYC).", "Together these used 2.1 vCPU-hours."]}}